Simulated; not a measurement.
{"formula": "NdCuIn", "space_group": "P-62m", "property": "electric field gradients and quadrupole couplings", "method": {"name": "r²SCAN", "program": "our DFT code", "known_error": "In our tests on 74 crystals, 83 quadrupole couplings of various elements lay typically 10% from the measured ones, and within 25% four times in five, though small ones can be far off."}, "notes": ["Spin–orbit coupling is left out, which can move the gradients at and beside In. In our tests it moved some heavy elements' by next to nothing, and Bi's in Bi₂Se₃ by over half.", "In our tests on five metals of lanthanides with 4f in the core, each relaxed in both codes, our DFT code's and VASP's gradients at atoms other than the lanthanide and Pt differed by up to a quarter, and small ones and their asymmetries by more.", "The remaining notes are on the crystal's structure and ground state.", "Nd is calculated as trivalent, with its 4f electrons held in the core, so their moment and levels are left out. Its PAW file is pslibrary's, regenerated with an added f projector that was set by agreement with VASP."], "caution": "Some of these results are doubtful; see the notes after them.", "values": {"sites": null}, "structure": {"cell": {"a": 7.509, "c": 4.133}, "sites": [["Nd", "3f", 0.4147, 0, 0], ["Cu", "1a", 0, 0, 0], ["Cu", "2d", "1/3", "2/3", 0.5], ["In", "3g", 0.7543, 0, 0.5]], "relaxed_in": "r²SCAN", "starting_structure": "a calculated one from the Materials Project"}, "ground_state": {"method": "r²SCAN", "program": "our DFT code", "energy_above_hull_meV_per_atom": 0, "magnetic_order_without_4f_moments": "none"}, "notes_on_the_results": {"notes": ["The gradients are for atoms at rest. Vzz is the tensor's principal value of largest size, in 10²¹ V/m², and η its asymmetry. C_Q is the size of eQVzz/h, for ⁶³Cu, which has spin 3/2 and Q = −220 mb (Stone, IAEA, INDC(NDS)-0833, 2021). A site's number counts its element's sites in the structure's order. None is given as a value, since a gradient at Cu didn't settle.", "The gradient at Cu1 didn't settle, since its Vzz of about −0.11 changes by 0.06 on a coarser mesh of k-points.", "At Cu2, Vzz = +4.65 along c and η = 0, so ⁶³Cu has C_Q = 24.8 MHz and its NQR line at 12.4 MHz.", "By Löwdin's projections, Cu2's d orbitals hold 9.70 electrons, and dxy + dx²−y² − (dxz + dyz)/2 − dz² is +0.01, with z along the axis of Vzz. These counts move charge from anions to cations, so they compare only between sites with like neighbours, and to about 0.03 electron. A positive imbalance makes Vzz more positive, but uneven p orbitals, which aren't counted, often outweigh it.", "Vzz at other sites: Nd −1.26 (with η = 0.99, so of unsure sign), In +5.63. Vzz at Nd is unsure, since the 4f electrons are frozen as a round shell, which leaves out their own gradient.", "At another element's site that isn't called unsure, a coarser mesh of k-points may change the gradient by up to a quarter, or by 0.04 × 10²¹ V/m² where it is small."]}, "run_times": {"this_property": ["Our DFT code, r²SCAN single point with electric field gradients (9 atoms, 2,420 k-points): 32 s on 16 vCPUs (AMD EPYC).", "Our DFT code, r²SCAN single point with electric field gradients (9 atoms, 1,296 k-points): 70 s on 4 vCPUs (AMD EPYC).", "Our DFT code, r²SCAN single point (9 atoms, 588 k-points): 55 s on 4 vCPUs (AMD EPYC).", "Together these used 17 vCPU-minutes."]}}